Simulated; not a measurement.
{"title": "Diffusion of Li through Re, by vacancies", "series": ["Guests in Re, on the host's site", "Li in elemental metals, on the host's site"], "method": "Plane-wave PAW DFT in our DFT code, in a neutral periodic cell of the ideal crystal, of fixed size, at 0 K, with no zero-point energy or spin–orbit coupling. The learned potential PET-OMat-S 1.0 proposed starting structures, and gives none of the values. r²SCAN relaxed them with quicker settings: a 2×2×2 k-mesh, a smearing of 0.2 eV, coarser grids, larger cores for a host's late metals, and plane waves that fade out around 390 eV. r²SCAN's energies are single points at those structures, on a 6×6×5 mesh (interpolated from a coarser one) with that cutoff at 450 eV and a search for lower electronic and magnetic states, and are extrapolated from a smearing of 0.1 eV to none. PBEsol, RPBE and optB86b-vdW gave single points on the coarse mesh, with spin only where r²SCAN has moments and with those structures stretched to each one's own lattice, and take r²SCAN's correction for the mesh.", "search": "The potential found 8 forms and tried 25 paths between them. r²SCAN then made 8 relaxations, screened the saddles that could matter by single points, and made 10 climbing-image elastic bands, from bent starts. No saddle's vibrations were calculated. The search allows one vacancy, within 5.0 Å of the guest, and at most one host atom on a wrong site, so it leaves out clusters of vacancies. This is diffusion through the perfect lattice, while in a real film grain boundaries are often much faster.", "definitions": "The migration barrier is the highest saddle of the lowest path found on which the guest can travel without end, over the defect's lowest form. The pair has to travel as a whole, so the vacancy must also get round the guest, or leave it and come back. A binding energy is positive where the two attract. The activation energies are the highest saddle over the lone guest on its site, with and without the cost of making the vacancy, and hold at low temperature while few guests are paired. But where a vacancy costs less than the binding energy, most guests on these sites are paired in equilibrium, so the one with equilibrium vacancies counts from the pair, and equals the migration barrier. Clusters aren't allowed for. A guest that prefers another sort of site has to pay that difference too. A removed host atom joins the host. A relaxation volume is by how much the defect would swell the crystal at a fixed shape (which the bulk modulus also assumes), and directions are on the conventional cell's three axes.", "known_errors": "Against measurements, the main method's activation energies were 7% off on average (0.23 eV, and at worst 32% too low, for Pt in Pt) for self-diffusion in 9 metals, and 6% off on average (0.22 eV, and at worst 17% too high, for Al in Zr) for 14 solutes in Ni, W, Ti and Zr. Differences between guests in one host were off by 0.28 eV, which is 74% of their mean size, and 10 of the 11 over 0.3 eV had the right sign. That misses our mark for the differences. The barrier wasn't checked apart from the other terms. In tests, a final mesh 1.6 times as dense moved 9 barriers by 0.01 eV on average (0.4% of their size, and 0.03 eV at most), and 21 vacancies' formation energies by 0.03 eV on average (1.4% of their size, and 0.13 eV at most). Cells of twice the size moved 14 barriers by 0.09 eV on average (3.0% of their size, and 0.39 eV at most), and 12 vacancies' formation energies by 0.07 eV on average (2.3% of their size, and 0.29 eV at most). VASP in our DFT code's place moved 7 barriers by 0.01 eV on average (0.3% of their size, and 0.02 eV at most), and 4 vacancies' formation energies by 0.01 eV on average (0.3% of their size, and 0.02 eV at most). The search can miss a lower path or form. Of 53 routes that a test searched again, twice as hard and with other potentials, 4 ended with a saddle or a resting form over 0.1 eV lower, and 2 with one that much higher, by up to 23% of the barrier. Binding energies are less sure in proportion. The denser mesh moved 7 of them by 0.03 eV on average (9% of their size, and 0.06 eV at most), and the larger cells moved 10 by 0.04 eV (10%, and 0.14 eV at most).", "host": {"name": "Re", "structure": "hexagonal close-packed", "space_group": "P6_3/mmc (194)", "r²SCAN lattice constants, Å": [2.759, 2.759, 4.46], "r²SCAN bulk modulus, GPa": 387, "supercell": "96 sites, at least 11.04 Å from their images"}, "values": {"migration barrier, eV": {"r²SCAN": 1.7, "PBEsol": 1.71, "RPBE": 1.61, "optB86b-vdW": 1.66}, "vacancy's formation energy, eV": {"r²SCAN": 3.25, "PBEsol": 3.49, "RPBE": 3.13, "optB86b-vdW": 3.33}, "activation energy with equilibrium vacancies, eV": {"r²SCAN": 4.78, "PBEsol": 5.05, "RPBE": 4.59, "optB86b-vdW": 4.85}, "binding energy of the lowest pair, eV": {"r²SCAN": 0.17, "PBEsol": 0.15, "RPBE": 0.15, "optB86b-vdW": 0.14}, "activation energy at a fixed concentration of vacancies, eV": {"r²SCAN": 1.53, "PBEsol": 1.56, "RPBE": 1.46, "optB86b-vdW": 1.52}, "r²SCAN binding energy of a pair 4.46 Å apart, eV": 0.09, "the path's highest hop that moves the guest": {"in which": "the guest moves 2.63 Å", "its top over the lowest pair, eV": {"r²SCAN": 0.9, "PBEsol": 0.88, "RPBE": 0.84, "optB86b-vdW": 0.87}}, "directions": "That barrier is for travel in all three dimensions.", "agreement": "r²SCAN, PBEsol, RPBE and optB86b-vdW put the migration barrier from 1.61 to 1.71 eV, a spread of 6% of r²SCAN's value."}, "rates": {"about": "Each is log₁₀ of a rate in s⁻¹, as ν exp(−E/kT) with that functional's energy. ν is 2.4 THz, the frequency in a sine-shaped well of the limiting hop's r²SCAN height, length and mass. That leaves out the entropy and the number of equivalent hops, which can add two or more decades, and an error of 0.1 eV is 0.75 decades at 400 °C.", "one pair's passages over the highest saddle": {"100 °C": {"r²SCAN": -10.6, "PBEsol": -10.6, "RPBE": -9.4, "optB86b-vdW": -10.0}, "400 °C": {"r²SCAN": -0.4, "PBEsol": -0.4, "RPBE": 0.3, "optB86b-vdW": -0.0}, "800 °C": {"r²SCAN": 4.4, "PBEsol": 4.4, "RPBE": 4.8, "optB86b-vdW": 4.6}}, "one guest atom's, with equilibrium vacancies": {"100 °C": {"r²SCAN": -52.2, "PBEsol": -55.8, "RPBE": -49.6, "optB86b-vdW": -53.2}, "400 °C": {"r²SCAN": -23.4, "PBEsol": -25.4, "RPBE": -22.0, "optB86b-vdW": -24.0}, "800 °C": {"r²SCAN": -10.1, "PBEsol": -11.3, "RPBE": -9.2, "optB86b-vdW": -10.4}}}, "the lowest form, in r²SCAN": {"form": "The guest is on a site of Re, 0.01 Å from its centre. Empty site: Re (4.8 Å from the guest).", "guest's nearest atoms' distances, Å": {"Re": [2.7, 2.72, 2.72, 2.73, 2.73, 2.73, 2.74, 2.75, 2.75, 2.76, 2.76, 2.8]}, "guest's Bader charge, e": 0.82, "guest's Bader volume, Å³": 2.8, "guest's moment, μB": 0.0, "relaxation volume, Å³": -6.8, "atoms around the guest (x y z from it, Å)": "Re 1.36 -0.79 -2.19; Re 1.35 -0.77 2.23; Re -0.01 1.56 2.23; Re -1.36 -0.79 -2.23; Re -1.35 -0.80 2.23; Re -0.01 1.57 -2.24; Re 1.39 -2.37 0.01; Re 1.34 2.40 0.00; Re -1.36 2.39 0.00; Re -2.76 -0.04 0.00; Re -1.41 -2.37 0.00; Re 2.80 -0.06 0.03"}, "the highest saddle, in r²SCAN": {"on a hop in which": "an atom of Re moves 2.67 Å", "that atom's nearest atoms' distances, Å": {"Li": [2.5], "Re": [2.51, 2.51, 2.54, 2.99, 3.01, 3.02, 3.05]}, "guest's nearest atoms' distances, Å": {"Re": [2.5, 2.65, 2.68, 2.68, 2.7, 2.7, 2.72, 2.72, 2.73, 2.76, 2.87]}, "guest's Bader charge, e": 0.82, "guest's Bader volume, Å³": 2.7, "guest's moment, μB": 0.0, "relaxation volume, Å³": -6.1, "atoms around the guest (x y z from it, Å)": "Re 2.18 -0.40 1.15; Re -1.28 -0.80 -2.17; Re -2.68 -0.03 0.07; Re 0.08 1.58 -2.17; Re -1.30 -2.36 0.06; Re -1.21 -0.77 2.29; Re -1.24 2.41 0.08; Re 1.47 -0.76 -2.16; Re 0.13 1.50 2.27; Re 1.49 2.32 0.08; Re 1.43 -2.49 -0.01"}, "path": {"about": "Energies here are r²SCAN's with the quicker settings, over form A, which is the lowest with the final ones. These hops can be repeated without end, and each round advances the guest by 2.23 Å along [0 0 1] on average.", "forms": {"A": {"energy, eV": 0.0, "form": "The guest is on a site of Re, 0.01 Å from its centre. Empty site: Re (4.8 Å from the guest)."}, "B": {"energy, eV": 0.05, "form": "The guest is on a site of Re, 0.03 Å from its centre. Empty site: Re (2.7 Å from the guest)."}, "C": {"energy, eV": 0.17, "form": "The guest is on a site of Re, 0.06 Å from its centre. Empty site: Re (2.7 Å from the guest)."}}, "hops": [{"from": "A", "to": "B", "in which": "an atom of Re moves 2.61 Å", "top, eV": 1.65}, {"from": "B", "to": "C", "in which": "an atom of Re moves 2.67 Å", "top, eV": 1.7}, {"from": "C", "to": "C", "in which": "the guest moves 2.63 Å", "top, eV": 0.89}, {"from": "C", "to": "B", "in which": "an atom of Re moves 2.67 Å", "top, eV": 1.7}, {"from": "B", "to": "A", "in which": "an atom of Re moves 2.61 Å", "top, eV": 1.65}]}, "run_times": ["r²SCAN relaxation of the perfect supercell, in our DFT code (96 atoms): 49 s on 16 vCPUs (AMD EPYC).", "r²SCAN single points at the full cutoff, on the fine mesh with a search for lower electronic states, and on the coarse mesh, in our DFT code, 9 runs (95 to 96 atoms): 520 to 3,154 s each on 16 vCPUs (AMD EPYC, Intel Xeon).", "single points in PBEsol, RPBE, optB86b-vdW, in our DFT code, 4 runs (95 to 96 atoms): 114 to 2,571 s each on 8 vCPUs (AMD EPYC, Intel Xeon).", "relaxations of a reference crystal or molecule in each functional, in our DFT code, 4 runs (2 atoms): 7 to 16 s each on 8 vCPUs (AMD EPYC, Intel Xeon).", "a search for forms and paths with the learned potential PET-OMat-S 1.0, which only proposes structures (95 atoms): 169 s on 8 vCPUs (AMD EPYC).", "a stretch of the search for the lowest path, which is many r²SCAN relaxations and elastic bands, in our DFT code, 2 runs (95 atoms): 764 to 2,721 s each on 16 vCPUs (Intel Xeon).", "a search for single sites' forms with the learned potential PET-OMat-S 1.0, which only proposes structures, 2 runs (95 to 96 atoms): 53 to 129 s each on 4 vCPUs (AMD EPYC).", "r²SCAN relaxations of one site, in our DFT code, 2 runs (95 to 96 atoms): 41 to 170 s each on 8 vCPUs (AMD EPYC, Intel Xeon)."]}